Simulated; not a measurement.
{"series": "Responses to fields and strains: GaN with n La on cation sites, in a cell of 48 formula units, as a film at +1% strain", "what_changes": "the number n", "about": "These values are gathered from the members' own records, and the series may have further members that aren't given here. A pair of members is compared in the methods that have both. The methods disagree on it if two put it in opposite orders, each by more than any stated margin, and it's otherwise too close to tell if one is within that margin. Signs are counted likewise. A percentage is null where the mean size is within the margin. Agreement between methods doesn't show that they're right.", "quantities": [{"quantity": "the wurtzite phase's static permittivity along c", "methods_and_checks": ["DFT, for one domain at 0 K, from structures that the learned potential PET-MAD proposed. Each functional has its own relaxations. Against measurements, the static permittivity of stress-free cells in r²SCAN+rVV10 had errors of +0 to +1% (2 values) in GaN."], "members": [{"member": "n = 0 (Ga48N48)", "r²SCAN+rVV10": 10.66, "r²SCAN": 10.74, "PBEsol": 11.33, "LDA": 10.83}, {"member": "n = 4 (Ga44La4N48)", "r²SCAN+rVV10": 12.56, "r²SCAN": 12.67, "PBEsol": 13.4, "LDA": 12.88}, {"member": "n = 8 (Ga40La8N48)", "r²SCAN+rVV10": 14.57, "r²SCAN": 14.73, "PBEsol": 15.62, "LDA": 15.06}, {"member": "n = 16 (Ga32La16N48)", "r²SCAN+rVV10": 20.57, "r²SCAN": 21.65, "PBEsol": 21.99, "LDA": 21.03}], "agreement": {"margin": 0.05, "all methods": {"on_each_member's_sign": {"agree": 4, "disagree": 0}, "on_each_pair's_order": {"agree": 6, "disagree": 0}}, "r²SCAN against r²SCAN+rVV10": {"on_each_member's_sign": {"agree": 4, "disagree": 0}, "on_each_pair's_order": {"agree": 6, "disagree": 0}, "mean_difference": 0.357, "mean_absolute_difference_as_percent_of_the_mean_size": 2.5, "mean_absolute_difference_in_changes_between_members_as_percent_of_their_mean_size": 9.6}, "PBEsol against r²SCAN+rVV10": {"on_each_member's_sign": {"agree": 4, "disagree": 0}, "on_each_pair's_order": {"agree": 6, "disagree": 0}, "mean_difference": 0.995, "mean_absolute_difference_as_percent_of_the_mean_size": 6.8, "mean_absolute_difference_in_changes_between_members_as_percent_of_their_mean_size": 7.8}, "LDA against r²SCAN+rVV10": {"on_each_member's_sign": {"agree": 4, "disagree": 0}, "on_each_pair's_order": {"agree": 6, "disagree": 0}, "mean_difference": 0.36, "mean_absolute_difference_as_percent_of_the_mean_size": 2.5, "mean_absolute_difference_in_changes_between_members_as_percent_of_their_mean_size": 3.5}}}, {"quantity": "the wurtzite phase's e33, in C/m²", "methods_and_checks": ["DFT, for one domain at 0 K, from structures that the learned potential PET-MAD proposed. Each functional has its own relaxations. This quantity wasn't checked against measurements in GaN."], "members": [{"member": "n = 0 (Ga48N48)", "r²SCAN+rVV10": 0.9, "r²SCAN": 0.84, "PBEsol": 0.86, "LDA": 0.92}, {"member": "n = 4 (Ga44La4N48)", "r²SCAN+rVV10": 1.04, "r²SCAN": 0.98, "PBEsol": 1.05, "LDA": 1.11}, {"member": "n = 8 (Ga40La8N48)", "r²SCAN+rVV10": 1.04, "r²SCAN": 0.98, "PBEsol": 1.11, "LDA": 1.17}, {"member": "n = 16 (Ga32La16N48)", "r²SCAN+rVV10": 1.24, "r²SCAN": 1.07, "PBEsol": 1.33, "LDA": 1.48}], "agreement": {"margin": 0.015, "all methods": {"on_each_member's_sign": {"agree": 4, "disagree": 0}, "on_each_pair's_order": {"agree": 5, "disagree": 0, "too_close_to_tell": 1}}, "r²SCAN against r²SCAN+rVV10": {"on_each_member's_sign": {"agree": 4, "disagree": 0}, "on_each_pair's_order": {"agree": 5, "disagree": 0, "too_close_to_tell": 1}, "mean_difference": -0.0875, "mean_absolute_difference_as_percent_of_the_mean_size": 8.3, "mean_absolute_difference_in_changes_between_members_as_percent_of_their_mean_size": 32.4}, "PBEsol against r²SCAN+rVV10": {"on_each_member's_sign": {"agree": 4, "disagree": 0}, "on_each_pair's_order": {"agree": 5, "disagree": 0, "too_close_to_tell": 1}, "mean_difference": 0.0325, "mean_absolute_difference_as_percent_of_the_mean_size": 5.0, "mean_absolute_difference_in_changes_between_members_as_percent_of_their_mean_size": 44.1}, "LDA against r²SCAN+rVV10": {"on_each_member's_sign": {"agree": 4, "disagree": 0}, "on_each_pair's_order": {"agree": 5, "disagree": 0, "too_close_to_tell": 1}, "mean_difference": 0.115, "mean_absolute_difference_as_percent_of_the_mean_size": 10.9, "mean_absolute_difference_in_changes_between_members_as_percent_of_their_mean_size": 70.6}}}, {"quantity": "the wurtzite phase's d33 with its plane clamped, in pm/V", "methods_and_checks": ["DFT, for one domain at 0 K, from structures that the learned potential PET-MAD proposed. Each functional has its own relaxations. This quantity wasn't checked against measurements in GaN."], "members": [{"member": "n = 0 (Ga48N48)", "r²SCAN+rVV10": 2.36, "r²SCAN": 2.22, "PBEsol": 2.37, "LDA": 2.37}, {"member": "n = 4 (Ga44La4N48)", "r²SCAN+rVV10": 3.22, "r²SCAN": 3.07, "PBEsol": 3.47, "LDA": 3.42}, {"member": "n = 8 (Ga40La8N48)", "r²SCAN+rVV10": 3.73, "r²SCAN": 3.55, "PBEsol": 4.27, "LDA": 4.2}, {"member": "n = 16 (Ga32La16N48)", "r²SCAN+rVV10": 6.24, "r²SCAN": 5.26, "PBEsol": 7.03, "LDA": 7.77}], "agreement": {"margin": 0.05, "all methods": {"on_each_member's_sign": {"agree": 4, "disagree": 0}, "on_each_pair's_order": {"agree": 6, "disagree": 0}}, "r²SCAN against r²SCAN+rVV10": {"on_each_member's_sign": {"agree": 4, "disagree": 0}, "on_each_pair's_order": {"agree": 6, "disagree": 0}, "mean_difference": -0.363, "mean_absolute_difference_as_percent_of_the_mean_size": 9.3, "mean_absolute_difference_in_changes_between_members_as_percent_of_their_mean_size": 21.0}, "PBEsol against r²SCAN+rVV10": {"on_each_member's_sign": {"agree": 4, "disagree": 0}, "on_each_pair's_order": {"agree": 6, "disagree": 0}, "mean_difference": 0.397, "mean_absolute_difference_as_percent_of_the_mean_size": 10.2, "mean_absolute_difference_in_changes_between_members_as_percent_of_their_mean_size": 21.6}, "LDA against r²SCAN+rVV10": {"on_each_member's_sign": {"agree": 4, "disagree": 0}, "on_each_pair's_order": {"agree": 6, "disagree": 0}, "mean_difference": 0.552, "mean_absolute_difference_as_percent_of_the_mean_size": 14.2, "mean_absolute_difference_in_changes_between_members_as_percent_of_their_mean_size": 39.8}}}, {"quantity": "the wurtzite phase's thickness coupling kt², in %", "methods_and_checks": ["DFT, for one domain at 0 K, from structures that the learned potential PET-MAD proposed. Each functional has its own relaxations. This quantity wasn't checked against measurements in GaN."], "members": [{"member": "n = 0 (Ga48N48)", "r²SCAN+rVV10": 2.2, "r²SCAN": 1.9, "PBEsol": 2.0, "LDA": 2.2}, {"member": "n = 4 (Ga44La4N48)", "r²SCAN+rVV10": 2.9, "r²SCAN": 2.6, "PBEsol": 3.0, "LDA": 3.2}, {"member": "n = 8 (Ga40La8N48)", "r²SCAN+rVV10": 2.9, "r²SCAN": 2.6, "PBEsol": 3.3, "LDA": 3.5}, {"member": "n = 16 (Ga32La16N48)", "r²SCAN+rVV10": 4.1, "r²SCAN": 2.8, "PBEsol": 4.6, "LDA": 5.8}], "agreement": {"margin": 0.15, "all methods": {"on_each_member's_sign": {"agree": 4, "disagree": 0}, "on_each_pair's_order": {"agree": 5, "disagree": 0, "too_close_to_tell": 1}}, "r²SCAN against r²SCAN+rVV10": {"on_each_member's_sign": {"agree": 4, "disagree": 0}, "on_each_pair's_order": {"agree": 5, "disagree": 0, "too_close_to_tell": 1}, "mean_difference": -0.55, "mean_absolute_difference_as_percent_of_the_mean_size": 18.2, "mean_absolute_difference_in_changes_between_members_as_percent_of_their_mean_size": 52.6}, "PBEsol against r²SCAN+rVV10": {"on_each_member's_sign": {"agree": 4, "disagree": 0}, "on_each_pair's_order": {"agree": 5, "disagree": 0, "too_close_to_tell": 1}, "mean_difference": 0.2, "mean_absolute_difference_as_percent_of_the_mean_size": 9.9, "mean_absolute_difference_in_changes_between_members_as_percent_of_their_mean_size": 42.1}, "LDA against r²SCAN+rVV10": {"on_each_member's_sign": {"agree": 4, "disagree": 0}, "on_each_pair's_order": {"agree": 5, "disagree": 0, "too_close_to_tell": 1}, "mean_difference": 0.65, "mean_absolute_difference_as_percent_of_the_mean_size": 21.5, "mean_absolute_difference_in_changes_between_members_as_percent_of_their_mean_size": 94.7}}}, {"quantity": "the wurtzite phase's C33, in GPa", "methods_and_checks": ["DFT, for one domain at 0 K, from structures that the learned potential PET-MAD proposed. Each functional has its own relaxations. Against measurements, the stiffness of stress-free cells in r²SCAN+rVV10 had errors of −2 to +5% (5 values) in GaN."], "members": [{"member": "n = 0 (Ga48N48)", "r²SCAN+rVV10": 383.0, "r²SCAN": 379.0, "PBEsol": 362.0, "LDA": 387.0}, {"member": "n = 4 (Ga44La4N48)", "r²SCAN+rVV10": 324.0, "r²SCAN": 320.0, "PBEsol": 303.0, "LDA": 325.0}, {"member": "n = 8 (Ga40La8N48)", "r²SCAN+rVV10": 279.0, "r²SCAN": 275.0, "PBEsol": 260.0, "LDA": 278.0}, {"member": "n = 16 (Ga32La16N48)", "r²SCAN+rVV10": 199.0, "r²SCAN": 203.0, "PBEsol": 189.0, "LDA": 191.0}], "agreement": {"margin": 1.5, "all methods": {"on_each_member's_sign": {"agree": 4, "disagree": 0}, "on_each_pair's_order": {"agree": 6, "disagree": 0}}, "r²SCAN against r²SCAN+rVV10": {"on_each_member's_sign": {"agree": 4, "disagree": 0}, "on_each_pair's_order": {"agree": 6, "disagree": 0}, "mean_difference": -2.0, "mean_absolute_difference_as_percent_of_the_mean_size": 1.4, "mean_absolute_difference_in_changes_between_members_as_percent_of_their_mean_size": 4.0}, "PBEsol against r²SCAN+rVV10": {"on_each_member's_sign": {"agree": 4, "disagree": 0}, "on_each_pair's_order": {"agree": 6, "disagree": 0}, "mean_difference": -17.8, "mean_absolute_difference_as_percent_of_the_mean_size": 6.0, "mean_absolute_difference_in_changes_between_members_as_percent_of_their_mean_size": 5.9}, "LDA against r²SCAN+rVV10": {"on_each_member's_sign": {"agree": 4, "disagree": 0}, "on_each_pair's_order": {"agree": 6, "disagree": 0}, "mean_difference": -1.0, "mean_absolute_difference_as_percent_of_the_mean_size": 1.2, "mean_absolute_difference_in_changes_between_members_as_percent_of_their_mean_size": 6.4}}}]}